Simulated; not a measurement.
{"formula": "Na2PaIrO6", "space_group": "C2/m", "property": "Bader charges", "method": {"name": "r²SCAN, with Bader's analysis of the density", "program": "our DFT code", "known_error": "In our tests on over 100 crystals, our DFT code's and VASP's mean charges of an element differed by 0.01 e in the median, and by about 0.3 e at most, in perchlorates, where our DFT code's match a calculation with all the electrons."}, "notes": ["A Bader charge is not an oxidation state: in a salt it's usually smaller, and in an alloy it also counts how the atoms share the space.", "Our own script averages the atoms' charges, and gives any maximum of the density on a bond between two like atoms of a non-metal or metalloid to those atoms.", "Electrons between the atoms, as in an electride, count as an atom's unless the density has a maximum there.", "The values leave out spin–orbit coupling.", "The remaining notes are on the crystal's structure and ground state.", "Few compounds of Pa have been made, so a missing competing phase is likelier than usual.", "Without a U, r²SCAN can turn an insulating oxide or halide with moments into a metal.", "The magnetic orders were compared without spin–orbit coupling, which is strong on Ir, and can change which is lowest.", "r²SCAN can give a metal moments that are too large, or that the real one lacks, and can choose the wrong order."], "caution": "The crystal's structure or ground state is in some doubt; see the notes after the results.", "structure": {"cell": {"a": 9.682, "b": 5.754, "c": 5.64, "beta": 124.79}, "sites": [["Na", "4i", 0.2499, 0, 0.7287], ["Pa", "2a", 0, 0, 0], ["Ir", "2d", 0, 0.5, 0.5], ["O", "4i", 0.2671, 0, 0.1713], ["O", "8j", 0.0505, 0.2598, 0.3133]], "relaxed_in": "r²SCAN", "starting_structure": "a calculated one from the Alexandria database"}, "values": {"mean_charges_e": {"Na": 0.89, "Pa": 2.92, "Ir": 2.13, "O": -1.14}, "mean_basin_volumes_Å3": {"Na": 8.6, "Pa": 15.7, "Ir": 11.3, "O": 14.1}}, "ground_state": {"method": "r²SCAN", "program": "our DFT code", "energy_above_hull_meV_per_atom": 56, "magnetic_order": "antiferromagnetic", "kind_of_order_is_decided_in_this_method": false}, "notes_on_the_results": {"notes": ["The remaining notes are on the crystal's structure and ground state.", "The crystal's relaxation began in space group R-3 with 10 atoms in the primitive cell, and didn't keep that symmetry.", "The magnetic order is undecided, since the lowest states are too close to rank with confidence.", "Against the structure on which the magnetic orders were first compared, the lowest one's relaxation strains the crystal by up to 1.5% and shifts atoms by up to 0.34 Å.", "Spin–orbit coupling takes the ground state's density of states at the Fermi level from 0.29 to 0.22 per eV per atom."]}, "run_times": {"this_property": ["Our DFT code, r²SCAN single point with Bader charges (20 atoms, 512 k-points, spin-polarised): 3.8 min on 16 vCPUs (Intel Xeon)."]}}